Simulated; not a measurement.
{"formula": "Ba3Y2H2O5", "space_group": "Imm2", "property": "refractive index and optical absorption", "method": {"name": "r²SCAN by independent particles, moved to HSE06's gap, without excitons, local fields, phonons or spin–orbit coupling", "program": "dft", "known_error": "In our tests on 54 crystals with direct gaps over 1.2 eV, it missed the refractive index measured below the gap by 3% on average, while Abbe numbers were about a quarter too high, and absorption near the edge was often only half the measured."}, "notes": ["Coordinates of k are in the reciprocal axes of the conventional cell.", "The remaining notes are on the crystal's structure and ground state.", "The gap in r²SCAN is typically 20 to 30% too narrow, by our tests."], "structure": {"cell": {"a": 4.42, "b": 22.841, "c": 4.407}, "sites": [["Ba", "2a", 0, 0, 0], ["Ba", "4d", 0, 0.1738, 0.0647], ["Y", "4d", 0, 0.4058, 0.0597], ["O", "2b", 0, 0.5, 0.1093], ["O", "4d", 0, 0.1042, 0.5728], ["O", "4d", 0, 0.3927, 0.5632], ["H", "4d", 0, 0.2969, 0.0619]], "relaxed_in": "r²SCAN", "starting_structure": "a guess, made by putting other elements into another crystal's structure, and relaxing or resizing it with learned potentials"}, "values": {"refractive_index_at_long_wavelengths": 1.91, "electronic_permittivity": 3.63, "refractive_index_at_589_nm": 1.95, "refractive_index_at_589_nm_by_polarisation": {"along a": 1.96, "along b": 1.94, "along c": 1.94}, "birefringence_at_long_wavelengths": 0.011, "birefringence_at_589_nm": 0.013, "abbe_number": 30, "onset_of_direct_absorption_at_1_per_μm_eV": 5.14, "onset_above_band_gap_eV": 0.34, "onset_of_direct_absorption_at_10_per_μm_eV": 5.44, "direct_absorption_at_589_nm_per_μm": 0, "efficiency_of_an_ideal_solar_cell_0.5_μm_thick_by_direct_absorption_percent": 0.0}, "ground_state": {"method": "r²SCAN", "program": "dft", "energy_above_hull_meV_per_atom": 4, "magnetic_order": "none"}, "notes_on_the_results": {"notes": ["Every transition is moved up by 0.80 eV, which makes the least direct gap 5.14 eV, as in HSE06. The band gap in HSE06 is 4.80 eV, and without phonons nothing is absorbed between the two.", "The transition across r²SCAN's least direct gap, at the zone-boundary point k = (0.5, 0, 0.5), is weak: its Kane energy 2|p|²/m is 0.58 eV, as a mean over polarisations (0.92 along a, 0.00 along b and 0.80 along c). Several states lie at each end, and the Kane energy is summed over those at one end. The first transition at that point whose mean Kane energy is 1 eV or more lies 1.77 eV higher.", "The polarisations' onsets lie close together: their spread, from where one reaches 1 per μm to where all do, is 0.06 eV.", "Up to 12 eV, the mean ε₂, smoothed by 0.1 eV, has peaks of 3.6 at 5.6 eV and 6.1 at 7.0 eV.", "The onsets share the error of HSE06's gap. In our tests on crystals other than halides to which it gave 4 to 6 eV, HSE06 missed 14 measured band gaps by 0.4 eV on average, nearly always too narrow, and 28 edges of absorption by as much, either way."]}, "run_times": {"this_property": ["HSE06 single point with band energies (12 atoms, 25 k-points, bands at 8 k-points): 11 s on 16 vCPUs (AMD EPYC).", "r²SCAN single point with independent-particle optics (12 atoms, 80 k-points, 40-point k-mesh for the optics, 112 bands, k·p interpolation between the k-points): 65 s on 4 vCPUs (Intel Xeon).", "r²SCAN single point with independent-particle optics (12 atoms, 80 k-points, 1 k-point for the optics, 49 empty bands): 29 s on 4 vCPUs (Intel Xeon).", "Together these used 9.2 vCPU-minutes."]}}